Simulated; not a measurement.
{"material": "amorphous SiO₂/largely crystalline HfO₂ with an oxide layer of 75% P and 25% Y", "family": "dipole layers between amorphous silica and largely crystalline hafnia", "design": {"dopant": "P", "codopant": "Y", "share": 25}, "added_cations_1e14_per_cm2": {"P": 5.44, "Y": 1.81}, "method": "Learned potentials made this structure. NEP89 quenched the two films, and PET-MAD relaxed them, and then, with every mass set to 25 u, melted the middle of the stack at 5000 K, held it at 3200 K for 4.5 ps, cooled it to 1400 K in 9 ps and then to 100 K, and relaxed it. r²SCAN at 500 eV (PAW, Γ point, dipole correction) then relaxed it for up to 12 steps, towards 0.12 eV/Å. Atoms tagged 0 stayed where the potentials put them, and those tagged 2 moved as one body. The undoped stacks' and crystalline oxides' values were calculated beforehand in the DFT code, with the same PAW files. A threshold shift is the vacuum step of a blank, which is the same stack with a layer of HfO₂, less this stack's. Each film's order is measured by the strongest Bragg peak of its outermost 12 cations, which is 1 in a perfect crystal. With only that many atoms, even a glass has a sizeable peak by chance. They are mostly atoms that are held during the melt, so either film can be less ordered nearer the layer. A cell counts only if a chain of bonds to oxygen joins the silica to the hafnia. By our own rule, a bond is within 1.25 times the sum of two covalent radii, or 3.1 Å for Ag, Cd, Hg, Tl, Pb, Bi and Po. This test wasn't applied to the blank's cells, or to those of the check against measurements. In trials with P alone, no chain of bonds joined the silica to the hafnia in 3 of 16 cells. The shift of such a cell is that of two separate faces with the oxide between them, and not of a bonded gate stack.", "check_against_measurements": "This method missed its check: for six elements, differences between mean shifts were 0.32 V off, where 0.25 was allowed and predicting no change gives 0.44. That supports a large change's direction, and not its size. The other quantities are unchecked. No measured shift was compared for P. Measured with Y alone, in other stacks: −0.14 V for 0.1 nm of its oxide, and −0.22 V for 0.7 nm (Zheng et al., IEEE Transactions on Electron Devices, 2022).", "limits": "There is no silicon channel, gate metal or fixed charge, and the layer was put at the interface by hand. The potentials have no explicit long-range electrostatics. PET-MAD's energies favour large dipoles more than r²SCAN's do, so it probably exaggerates differences between layers. The slab's free faces can set its gap. The melt's height is fixed by an assumed volume for each oxide, which the added thickness mostly repeats.", "zero_of_the_shifts": "The blank only adds HfO₂ to HfO₂, which should shift nothing, yet its vacuum step lies 0.26 ± 0.05 V from that of the stack with no layer, for an unknown cause. So the zero of these shifts is unsure by about that much, and those from the blank were mostly more negative than the measured ones.", "threshold_shift_of_all_cells_V": {"mean": -0.42, "standard_error": 0.111, "cells": 114, "mean_from_the_stack_with_no_layer": -0.139}, "r2SCAN": {"vacuum_step_hafnia_less_silica_eV": -1.196, "slab_gap_eV": 4.333, "highest_filled_state_shares": {"O": 0.95, "Si": 0.0, "Hf": 0.05, "Y": 0.0, "P": 0.0}, "lowest_empty_state_shares": {"O": 0.42, "Si": 0.0, "Hf": 0.57, "Y": 0.01, "P": 0.0}, "threshold_shift_V": -0.448, "largest_force_left_eV_per_angstrom": 0.087, "dopants": {"P": {"effective_coordination_number": 3.86, "oxygen_bond_angstrom": 1.533, "share_of_its_oxygens_on_Si": 0.1, "share_of_its_oxygens_on_Hf": 0.52}, "Y": {"effective_coordination_number": 4.82, "oxygen_bond_angstrom": 2.225, "share_of_its_oxygens_on_Si": 0.1, "share_of_its_oxygens_on_Hf": 0.5}}, "strongest_Bragg_peak_of_the_outermost": {"Hf": 1.0, "Si": 0.57}, "fewest_bonds_to_cut_to_part_the_films": 4, "Si_O_Si_bridges": 46, "oxygens_on_one_Si": 4, "O_O_bonds": 0}, "structure_from_the_learned_potentials": {"cell_angstrom": [10.5, 10.5, 30.0], "elements": "O O O O O O Si Si Si O O O Si O Si Si Si Si O O O O O Si O O O Si O O Si O O O Si O O O Si O O Si O O O O O Si Si O Si O O O O O Si O O Si O Si O Si Si Si O O Si O O O O Hf Hf O Hf Hf O O Hf O O O Hf O O O O O O O Hf O Hf O O O O O Hf Hf O O O Hf Hf Hf O Hf O Hf O O O Hf O Hf O O O O O Hf O O O O O Hf O O Hf O Hf O O O Hf O O Hf Hf O O Y O P O O O O P O O P O O O O O Y O P O P O O O P", "tags": "11001100000011010001100001110101101101101100000100001011100001010101011112222112122221212122212121222122211211112112121221211112221211111111221211111111111111111111111111", "positions_angstrom": [[0.602, 5.96, 12.252], [3.583, 5.119, 10.551], [2.245, 6.961, 5.91], [9.739, 0.756, 5.123], [0.404, 1.471, 10.821], [6.938, 10.263, 10.232], [4.377, 3.445, 6.691], [8.325, 4.834, 6.472], [2.793, 5.748, 6.838], [3.972, 4.904, 6.059], [1.731, 2.239, 8.761], [9.006, 8.667, 5.451], [5.956, 2.384, 12.74], [4.086, 9.133, 12.609], [6.05, 4.673, 8.699], [7.84, 0.572, 11.327], [5.438, 9.182, 6.527], [8.047, 7.608, 6.248], [8.058, 1.578, 6.894], [2.468, 2.84, 11.306], [3.53, 7.811, 10.401], [2.16, 9.079, 7.66], [0.265, 2.458, 6.7], [9.608, 6.411, 8.482], [4.755, 3.789, 8.251], [7.056, 4.127, 9.855], [1.916, 7.217, 13.963], [0.334, 10.375, 11.018], [3.973, 8.956, 5.852], [9.106, 4.343, 11.717], [6.451, 1.424, 6.772], [8.231, 2.032, 10.728], [4.922, 2.738, 11.51], [10.213, 9.863, 7.33], [10.272, 5.182, 11.061], [0.627, 4.154, 10.164], [1.187, 9.284, 5.253], [5.552, 6.117, 9.298], [4.115, 3.849, 14.471], [9.506, 5.06, 7.584], [9.554, 6.23, 10.076], [3.7, 3.835, 11.542], [5.422, 9.258, 8.171], [1.712, 4.614, 7.31], [3.032, 2.526, 6.577], [6.487, 8.022, 6.121], [5.645, 2.652, 6.06], [3.984, 6.443, 9.641], [9.346, 2.083, 6.034], [3.34, 6.514, 8.151], [2.411, 8.58, 6.125], [6.914, 4.845, 7.318], [8.575, 1.818, 16.932], [8.411, 7.38, 7.857], [0.23, 9.473, 9.708], [9.274, 10.288, 11.682], [1.293, 2.67, 10.251], [0.404, 7.352, 8.254], [8.251, 6.157, 5.534], [1.647, 2.975, 7.332], [6.047, 0.08, 5.968], [3.426, 9.292, 11.163], [5.942, 1.275, 8.304], [7.831, 3.542, 11.15], [10.173, 9.781, 5.709], [5.62, 10.446, 9.265], [8.738, 3.546, 5.55], [4.263, 10.36, 10.202], [0.667, 8.96, 8.274], [7.016, 3.578, 12.542], [1.843, 9.836, 11.518], [5.236, 2.676, 14.171], [3.691, 6.515, 18.998], [2.087, 4.444, 23.344], [9.084, 4.437, 23.351], [0.335, 0.302, 23.053], [0.34, 7.027, 24.446], [7.204, 8.099, 20.612], [5.619, 9.473, 21.213], [7.338, 5.552, 23.066], [6.556, 8.102, 17.105], [7.338, 0.303, 23.06], [5.589, 5.883, 24.877], [0.319, 3.024, 22.862], [3.836, 1.774, 24.446], [6.583, 1.169, 18.384], [2.085, 0.634, 24.863], [1.486, 3.061, 18.61], [5.584, 3.072, 24.83], [3.376, 1.219, 16.971], [2.095, 8.327, 24.809], [3.854, 8.276, 22.857], [0.331, 1.775, 24.445], [2.232, 7.924, 16.665], [3.845, 7.029, 24.445], [1.918, 6.708, 20.73], [9.091, 8.324, 24.823], [2.258, 5.213, 17.235], [2.091, 5.887, 24.869], [2.078, 3.074, 24.812], [5.59, 9.689, 23.341], [0.506, 8.057, 20.789], [9.087, 0.629, 24.87], [3.84, 0.303, 23.051], [5.595, 8.325, 24.82], [7.29, 2.951, 20.783], [1.868, 1.188, 18.45], [5.59, 4.438, 23.353], [9.151, 7.092, 20.864], [3.976, 2.914, 20.791], [2.34, 4.082, 21.146], [5.616, 5.46, 19.343], [5.582, 0.629, 24.868], [7.514, 6.819, 18.989], [1.125, 10.033, 17.336], [7.334, 1.775, 24.453], [7.328, 10.037, 16.623], [9.086, 9.688, 23.343], [3.813, 9.231, 19.181], [9.093, 5.882, 24.874], [3.844, 3.024, 22.864], [0.606, 8.028, 18.699], [3.842, 5.551, 23.061], [5.209, 0.111, 19.569], [2.07, 9.25, 21.238], [5.627, 4.234, 21.216], [9.126, 9.634, 20.926], [9.078, 3.072, 24.828], [7.332, 3.022, 22.868], [2.088, 9.693, 23.337], [3.396, 1.265, 19.753], [0.336, 5.55, 23.06], [3.67, 7.97, 20.647], [8.847, 4.285, 21.231], [2.149, 5.027, 19.357], [6.487, 9.046, 18.913], [0.397, 0.488, 19.792], [4.835, 8.179, 16.036], [3.79, 6.413, 16.813], [5.573, 6.918, 20.781], [0.334, 8.274, 22.86], [7.342, 7.029, 24.452], [8.922, 5.465, 19.657], [7.344, 8.273, 22.862], [4.38, 5.108, 15.406], [3.32, 8.921, 14.514], [9.919, 6.906, 14.261], [0.828, 6.193, 13.789], [3.631, 4.434, 13.042], [1.119, 1.852, 16.288], [9.582, 5.733, 16.504], [4.132, 4.047, 19.133], [9.41, 7.011, 15.757], [2.622, 0.479, 14.685], [8.722, 1.56, 20.471], [7.77, 0.719, 17.496], [0.925, 4.92, 14.564], [6.762, 0.962, 12.555], [7.982, 7.489, 15.749], [2.911, 2.966, 15.163], [8.787, 10.406, 18.583], [0.576, 4.036, 16.724], [0.16, 5.187, 18.887], [2.53, 1.564, 15.729], [10.266, 8.209, 16.356], [9.408, 0.336, 19.946], [5.688, 1.677, 20.844], [7.294, 4.204, 19.171], [5.691, 6.226, 17.454], [1.004, 8.548, 17.329]]}, "structure_after_r2SCAN": {"cell_angstrom": [10.5, 10.5, 30.0], "elements": "O O O O O O Si Si Si O O O Si O Si Si Si Si O O O O O Si O O O Si O O Si O O O Si O O O Si O O Si O O O O O Si Si O Si O O O O O Si O O Si O Si O Si Si Si O O Si O O O O Hf Hf O Hf Hf O O Hf O O O Hf O O O O O O O Hf O Hf O O O O O Hf Hf O O O Hf Hf Hf O Hf O Hf O O O Hf O Hf O O O O O Hf O O O O O Hf O O Hf O Hf O O O Hf O O Hf Hf O O Y O P O O O O P O O P O O O O O Y O P O P O O O P", "tags": "11001100000011010001100001110101101101101100000100001011100001010101011112222112122221212122212121222122211211112112121221211112221211111111221211111111111111111111111111", "positions_angstrom": [[0.627, 5.866, 12.178], [3.614, 5.091, 10.529], [2.245, 6.961, 5.91], [9.739, 0.756, 5.123], [0.42, 1.434, 10.837], [6.975, 10.226, 10.182], [4.377, 3.445, 6.691], [8.325, 4.834, 6.472], [2.793, 5.748, 6.838], [3.972, 4.904, 6.059], [1.731, 2.239, 8.761], [9.006, 8.667, 5.451], [5.935, 2.276, 12.691], [4.102, 9.058, 12.606], [6.05, 4.673, 8.699], [7.863, 0.52, 11.299], [5.438, 9.182, 6.527], [8.047, 7.608, 6.248], [8.058, 1.578, 6.894], [2.462, 2.834, 11.283], [3.54, 7.791, 10.39], [2.16, 9.079, 7.66], [0.265, 2.458, 6.7], [9.608, 6.411, 8.482], [4.755, 3.789, 8.251], [7.03, 4.095, 9.862], [1.885, 7.075, 13.923], [0.353, 10.34, 11.03], [3.973, 8.956, 5.852], [9.059, 4.324, 11.712], [6.451, 1.424, 6.772], [8.238, 1.994, 10.716], [4.929, 2.673, 11.443], [10.213, 9.863, 7.33], [10.23, 5.127, 11.025], [0.561, 4.092, 10.127], [1.187, 9.284, 5.253], [5.568, 6.121, 9.29], [4.043, 3.635, 14.416], [9.506, 5.06, 7.584], [9.537, 6.21, 10.068], [3.724, 3.789, 11.497], [5.422, 9.258, 8.171], [1.712, 4.614, 7.31], [3.032, 2.526, 6.577], [6.487, 8.022, 6.121], [5.645, 2.652, 6.06], [3.999, 6.43, 9.633], [9.346, 2.083, 6.034], [3.34, 6.514, 8.151], [2.411, 8.58, 6.125], [6.914, 4.845, 7.318], [8.456, 1.511, 16.777], [8.411, 7.38, 7.857], [0.235, 9.47, 9.704], [9.292, 10.248, 11.681], [1.28, 2.639, 10.247], [0.404, 7.352, 8.254], [8.251, 6.157, 5.534], [1.647, 2.975, 7.332], [6.047, 0.08, 5.968], [3.445, 9.262, 11.165], [5.942, 1.275, 8.304], [7.803, 3.492, 11.148], [10.173, 9.781, 5.709], [5.632, 10.44, 9.262], [8.738, 3.546, 5.55], [4.294, 10.342, 10.224], [0.667, 8.96, 8.274], [6.994, 3.481, 12.545], [1.86, 9.792, 11.508], [5.178, 2.484, 14.11], [3.596, 6.193, 18.924], [2.005, 4.091, 23.236], [9.002, 4.085, 23.242], [0.253, -0.05, 22.944], [0.258, 6.675, 24.337], [7.131, 7.77, 20.493], [5.522, 9.131, 21.1], [7.256, 5.2, 22.957], [6.49, 7.797, 17.017], [7.256, -0.049, 22.951], [5.507, 5.531, 24.768], [0.237, 2.671, 22.753], [3.754, 1.422, 24.337], [6.484, 0.834, 18.241], [2.003, 0.282, 24.754], [1.392, 2.768, 18.458], [5.502, 2.719, 24.721], [3.248, 0.943, 16.769], [2.013, 7.975, 24.7], [3.772, 7.924, 22.748], [0.249, 1.423, 24.336], [2.111, 7.651, 16.594], [3.763, 6.677, 24.336], [1.816, 6.369, 20.622], [9.009, 7.972, 24.714], [2.165, 4.947, 17.159], [2.009, 5.535, 24.76], [1.997, 2.721, 24.703], [5.508, 9.336, 23.232], [0.413, 7.714, 20.692], [9.005, 0.277, 24.762], [3.758, -0.049, 22.942], [5.513, 7.973, 24.712], [7.205, 2.627, 20.68], [1.782, 0.908, 18.307], [5.508, 4.086, 23.244], [9.066, 6.742, 20.784], [3.888, 2.582, 20.68], [2.247, 3.731, 21.031], [5.519, 5.118, 19.236], [5.5, 0.276, 24.76], [7.478, 6.532, 18.851], [1.012, 9.773, 17.201], [7.252, 1.423, 24.344], [7.241, 9.715, 16.487], [9.004, 9.336, 23.235], [3.738, 8.901, 19.069], [9.011, 5.529, 24.766], [3.762, 2.672, 22.755], [0.502, 7.768, 18.607], [3.76, 5.199, 22.952], [5.136, -0.211, 19.459], [1.983, 8.907, 21.127], [5.534, 3.894, 21.108], [9.057, 9.298, 20.763], [8.996, 2.72, 24.72], [7.25, 2.67, 22.759], [2.006, 9.34, 23.228], [3.317, 0.957, 19.586], [0.254, 5.197, 22.951], [3.589, 7.649, 20.541], [8.761, 3.942, 21.12], [2.042, 4.706, 19.258], [6.42, 8.743, 18.812], [0.309, 0.215, 19.656], [4.746, 7.924, 15.992], [3.69, 6.168, 16.768], [5.511, 6.583, 20.654], [0.252, 7.922, 22.751], [7.26, 6.676, 24.343], [8.831, 5.142, 19.553], [7.262, 7.921, 22.754], [4.296, 4.834, 15.415], [3.285, 8.746, 14.476], [9.879, 6.712, 14.157], [0.812, 6.042, 13.72], [3.665, 4.343, 13.011], [0.985, 1.616, 16.112], [9.51, 5.468, 16.358], [4.037, 3.724, 19.026], [9.319, 6.756, 15.638], [2.447, 0.254, 14.494], [8.597, 1.212, 20.334], [7.68, 0.402, 17.352], [0.922, 4.752, 14.455], [6.766, 0.874, 12.508], [7.882, 7.192, 15.609], [2.794, 2.724, 14.984], [8.716, 10.096, 18.425], [0.502, 3.79, 16.574], [0.052, 4.866, 18.76], [2.385, 1.326, 15.55], [10.13, 7.953, 16.285], [9.324, 0.013, 19.795], [5.6, 1.344, 20.726], [7.2, 3.891, 19.073], [5.596, 5.953, 17.386], [0.882, 8.287, 17.233]]}, "notes_on_the_results": {"note": "This is one small cell. Its step scatters from cell to cell by 0.6 to 1.2 V, depending on the layer, so only the mean of many is a prediction. A state's shares are as the DFT code divides it among the atoms, and another division would give other shares. In 26 of the 114 cells in the mean, cutting 3 bonds or fewer would part the two films. The other 88 have a mean shift of −0.44 ± 0.13 V."}, "run_times": ["melt and quench of 2 cells with the learned potential PET-MAD, 64 runs (170 atoms): 2,610 to 5,539 s each on 4 vCPUs (AMD EPYC, Intel Xeon).", "r²SCAN relaxation, 128 runs (170 atoms): 126 to 662 s each on 16 vCPUs (AMD EPYC, Intel Xeon).", "HSE06 single point, 3 runs (170 atoms): 481 to 887 s each on 16 vCPUs (AMD EPYC, Intel Xeon)."]}